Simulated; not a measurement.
{"formula": "Na2ZrSe2S", "space_group": "C2/m", "property": "Bader charges", "method": {"name": "r²SCAN, with Bader's analysis of the density", "program": "our DFT code", "known_error": "In our tests on over 100 crystals, our DFT code's and VASP's mean charges of an element differed by 0.01 e in the median, and by about 0.3 e at most, in perchlorates, where our DFT code's match a calculation with all the electrons."}, "notes": ["A Bader charge is not an oxidation state: in a salt it's usually smaller, and in an alloy it also counts how the atoms share the space.", "Our own script averages the atoms' charges, and gives any maximum of the density on a bond between two like atoms of a non-metal or metalloid to those atoms.", "The remaining notes are on the crystal's structure and ground state.", "The gap in r²SCAN is typically 20 to 30% too narrow, by our tests."], "values": {"mean_charges_e": {"Na": 0.86, "Zr": 2.15, "Se": -1.27, "S": -1.33}, "mean_basin_volumes_Å3": {"Na": 9.3, "Zr": 13.2, "Se": 36.3, "S": 33.0}}, "structure": {"cell": {"a": 6.894, "b": 11.825, "c": 7.125, "beta": 108.82}, "sites": [["Na", "2a", 0, 0, 0], ["Na", "2d", 0, 0.5, 0.5], ["Na", "4g", 0, 0.3478, 0], ["Zr", "4h", 0, 0.162, 0.5], ["Se", "8j", 0.2443, 0.1799, 0.2712], ["S", "4i", 0.2084, 0, 0.7167]], "relaxed_in": "r²SCAN", "starting_structure": "a calculated one from the Open Quantum Materials Database"}, "ground_state": {"method": "r²SCAN", "program": "our DFT code", "energy_above_hull_meV_per_atom": 4, "magnetic_order": "none"}, "run_times": {"this_property": ["Our DFT code, r²SCAN single point with Bader charges (12 atoms, 160 k-points): 44 s on 4 vCPUs (Intel Xeon)."]}}